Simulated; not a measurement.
{"formula": "NaMgSbS3", "space_group": "P2_1/m", "property": "effective masses", "method": {"name": "r²SCAN+rVV10 without spin–orbit coupling or phonons, as the bare bands' conductivity masses, averaged over each edge's carriers at 300 K", "program": "The DFT code and BoltzTraP2 26.3.1", "known_error": "In our tests against HSE06 with spin–orbit coupling, r²SCAN's mean masses were 8% off for the electrons of 12 semiconductors and 13% off for the holes of nine, which were mostly too light."}, "notes": ["A carrier's mass is the harmonic mean over directions.", "The distance to the next band is the least at one k-point, among the states within 0.1 eV of the edge.", "Spin–orbit coupling on its heavy atoms can change the masses markedly.", "Coordinates of k are in the reciprocal axes of the conventional cell.", "The remaining notes are on the crystal's structure and ground state.", "The gap in r²SCAN+rVV10 is typically 20 to 30% too narrow, by our tests.", "With spin–orbit coupling a gap in r²SCAN+rVV10 is usually too narrow, so it needn't be nearer the real one than the gap without."], "caution": "The crystal's structure or ground state is in some doubt; see the notes after the results.", "structure": {"cell": {"a": 6.761, "b": 3.832, "c": 9.616, "beta": 90.7}, "sites": [["Na", "2e", 0.0887, 0.25, 0.1794], ["Mg", "2e", 0.7404, 0.25, 0.4978], ["Sb", "2e", 0.3977, 0.25, 0.8244], ["S", "2e", 0.4166, 0.25, 0.3508], ["S", "2e", 0.7482, 0.25, 1.0165], ["S", "2e", 1.1021, 0.25, 0.6463]], "relaxed_in": "r²SCAN+rVV10", "starting_structure": "a calculated one from the Alexandria database"}, "values": {"electron_mass_mₑ": 0.44, "electron_masses_by_direction_mₑ": {"along b": 0.28, "at 9° from [101]": 0.35, "at 25° from a": 2.1}, "electron_density_of_states_mass_mₑ": 0.6, "effective_density_of_conduction_states_at_300_K_per_cm3": 1.2e+19, "conduction_bottom_at": "zone-boundary point k = (0, 0, 0.5)", "distance_to_the_next_conduction_band_eV": 0.08, "hole_mass_mₑ": 0.74, "hole_masses_by_direction_mₑ": {"at 3° from [101]": 0.44, "along b": 0.71, "at 17° from [10−1]": 2.9}, "hole_density_of_states_mass_mₑ": 1.3, "effective_density_of_valence_states_at_300_K_per_cm3": 3.8e+19, "valence_top_at": "near k = (0.5, 0.11, 0)", "distance_to_the_next_valence_band_eV": 0.31}, "ground_state": {"method": "r²SCAN+rVV10", "program": "dft", "energy_above_hull_meV_per_atom": 58, "magnetic_order": "none"}, "notes_on_the_results": {"notes": ["The remaining notes are on the crystal's structure and ground state.", "The crystal's relaxation moved far from the starting structure."]}, "run_times": {"this_property": ["r²SCAN+rVV10 single point with band energies, 5 runs (12 atoms, 36 k-points): from 7 s (bands at 65 k-points) to 20 s (bands at 320 k-points) on 16 vCPUs (Intel Xeon), summing to 62 s.", "r²SCAN+rVV10 single point with band energies (12 atoms, 36 k-points, bands at 1 k-point): 9 s on 4 vCPUs (Intel Xeon).", "BoltzTraP2, band interpolation and Boltzmann transport (12 atoms, 5 bands, 571 irreducible k-points): 5 s on 4 vCPUs (AMD EPYC).", "Together these used 17 vCPU-minutes."]}}